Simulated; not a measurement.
{"formula": "GdCo3B2", "space_group": "P6/mmm", "property": "relaxed structure and formation energy", "method": {"name": "r²SCAN", "program": "dft", "known_error": "On magnetic metals in our tests, it missed measured formation enthalpies by 0.08 eV per atom and volumes by 2% on average. Its competing phases and elements may have used one too. Put on one zero, their energies agreed within 0.13 meV per atom in nine of ten, but about one magnetic run in fifty ended in another state."}, "notes": ["A learned potential took the relaxation's first steps, and DFT finished it. No distortion of lower symmetry was looked for, except any that an order of spins or orbitals brings, so the crystal may be unstable against one.", "The hull is built from a list of measured and predicted phases of these elements, in the same method. Most of those were relaxed by a learned potential and then loosely by DFT, which in a few left the potential's cell as it was.", "In our tests the cohesive energies of 22 transition metals missed by 0.4 eV per atom on average, and a compound carries its elements' errors in proportion.", "The states at the Fermi level are averaged over about 0.1 eV.", "Our list of phases has no other structure of this formula, so none was compared.", "r²SCAN puts the magnetic metals Cr, Fe and Co too low in energy beside many of their compounds, so one that has been made can seem unstable, most of all where that element is among its competing phases. In our tests, the formation energies of CoSb, Co₂P, Zr₂Co, HfCo₂, FeGe, FeSi and Cr₃Si lay about 0.1 to 0.2 eV per atom above measured ones, but those of Pt's alloys with Cr or Fe (CrPt₃, FePt, FePt₃ and Fe₃Pt) lay about as far below.", "A non-collinear magnetic order, of which none was calculated, may be lower.", "r²SCAN can give a metal moments that are too large, or that the real one lacks, and can choose the wrong order."], "caution": "Some of these results are doubtful; see the notes after them.", "structure": {"cell": {"a": 5.062, "c": 2.936}, "sites": [["Gd", "1a", 0, 0, 0], ["Co", "3g", 0.5, 0, 0.5], ["B", "2c", "1/3", "2/3", 0]], "relaxed_in": "r²SCAN", "before_relaxation": {"source": "a measured one from the Crystallography Open Database", "space_group": "P6/mmm", "cell": {"a": 5.074, "c": 3.039}, "sites": [["Gd", "1a", 0, 0, 0], ["Co", "3g", 0.5, 0, 0.5], ["B", "2c", "1/3", "2/3", 0]]}}, "values": {"formation_energy_eV_per_atom": -0.368, "energy_above_hull_meV_per_atom": 36, "cohesive_energy_eV_per_atom": 5.47, "band_gap_eV": 0.0, "states_at_fermi_level_per_eV_per_atom": 0.34, "unenhanced_sommerfeld_coefficient_mJ_per_K2_per_mol_of_atoms": 0.81, "density_g_per_cm3": 9.06, "volume_Å3_per_atom": 10.86, "magnetic_order": "antiferromagnetic", "kind_of_order_is_decided_in_this_method": false, "net_moment_μB_per_formula_unit": 0.0, "dimensions_of_bonding": 3, "is_polar": false, "nearest_neighbours_Å": {"Co–B": 2.07, "Gd–B": 2.92}, "neighbours": {"Gd": "6 B at 2.92 Å, 12 Co at 2.93 Å and 2 Gd at 2.94 Å", "Co": "4 B at 2.07 Å, 4 Co at 2.53 Å and 4 Gd at 2.93 Å", "B": "6 Co at 2.07 Å and 3 Gd at 2.92 Å [BCo₆Gd₃ tricapped trigonal prism]"}, "lowest_mixture_of_other_formulas": [{"formula": "GdCo2B2", "space_group": "I4/mmm", "share_of_atoms": 0.833, "formation_energy_eV_per_atom": -0.484, "structure_is_from": "the Materials Project"}, {"formula": "Co", "share_of_atoms": 0.167}], "energy_above_that_mixture_meV_per_atom": 36}, "measured": ["Measured at an unlisted temperature: a = 5.074 Å and c = 3.039 Å (Ido et al., Journal of Applied Physics, 1994; COD 1511013). The relaxed volume is 3.9% smaller.", "The measured net moment is 6.54 μB per formula unit, extrapolated to 0 K and infinite field, at 4.2 K, by magnetometry, on a polycrystal (Burzo and Vlaic, Journal of Magnetism and Magnetic Materials, 2024).", "The measured Curie temperature of its Gd atoms is 56 K, by ac susceptibility, on a polycrystal (Malik et al., 1984).", "A measured moment includes the orbital part, which a calculation without spin–orbit coupling leaves out.", "Measured: net moment 1.09 μB/atom (extrapolated to 0 K and infinite field, at 4.2 K, by magnetometry, on a polycrystal).", "Measured: saturation moment per atom 1.15 μB (magnetization).", "Measured: saturation moment per atom 1.15 μB.", "Measured: volume 11.15 Å³/atom (diffraction)."], "notes_on_the_results": {"notes": ["The formation energy is relative to ferromagnetic hcp Gd, ferromagnetic fcc Co (lower in r²SCAN than its usual form) and α-rhombohedral B.", "The relaxed crystal is itself among the listed phases, one from the Materials Project, and the Materials Project or the COD lists a sample in its space group.", "The magnetic order is undecided, since the lowest states are too close to rank with confidence."]}, "run_times": {"relaxation_and_ground_state": ["r²SCAN single point (6 atoms, 200 k-points, spin-polarised): 55 s on 4 vCPUs (AMD EPYC).", "r²SCAN relaxation, 3 runs (spin-polarised): from 11 s (6 atoms, 768 k-points, 7 steps) to 43 s (12 atoms, 850 k-points, 5 steps) on 16 vCPUs (AMD EPYC), summing to 67 s.", "r²SCAN single point, 8 runs (spin-polarised): from 9 s (6 atoms, 896 k-points, light settings) to 20 s (12 atoms, 448 k-points, light settings) on 4 vCPUs, summing to 2.0 min.", "r²SCAN single point, 7 runs (spin-polarised): from 9 s (6 atoms, 1,700 k-points) to 24 s (12 atoms, 850 k-points) on 16 vCPUs (AMD EPYC), summing to 1.8 min.", "r²SCAN single point with band energies (12 atoms, 850 k-points, bands at 302 k-points, spin-polarised): 44 s on 16 vCPUs (AMD EPYC).", "Together these used 71 vCPU-minutes."]}}